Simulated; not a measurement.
{"formula": "ZnGa2Se4", "space_group": "I-4", "property": "an insulator's quasiparticle gap, as photoemission measures it", "method": {"name": "a repeat of G₀W₀, starting from the crystal as relaxed in r²SCAN", "program": "VASP 6.6.1", "settings": {"start": "r²SCAN"}, "as_run": ["G₀W₀ was repeated only on a coarser k-mesh and with the smaller bases, with no estimate of the repeat's own error. The corrections for finer meshes and for the largest basis are our DFT code's in both results, and are unchecked."], "by_quantity": ["band gap, least direct gap: G₀W₀ from r²SCAN"], "the_first_calculation_in_general": "One step of many-body perturbation theory corrects a starting functional's band edges for screened exchange and correlation. Excitons, phonons and spin–orbit coupling, which usually lower absorption edges, are left out. Started from r²SCAN it averaged 0.1 eV above 24 simple solids' measured gaps, and started from HSE06 0.3, scattering by 0.2. From r²SCAN, shallow filled d levels left gaps too narrow, by 1.4 eV in CuCl and 0.5 in ZnO, probably partly because our basis is incomplete. Our DFT code calculates the quasiparticle levels. Our own scripts extrapolate them in plane waves and k-points, interpolate the corrections onto the crystal's denser bands, and for heavy atoms may estimate spin–orbit coupling from its effect in r²SCAN."}, "notes": ["VASP repeated G₀W₀ from r²SCAN on the ground state's structure, with its own PAW files, on 4 k-points. VASP also repeated the runs that extrapolate the basis, up to a cutoff of 165 eV in the screening, on a coarse mesh. The corrections for finer meshes and higher cutoffs are our DFT code's."], "caution": "Some of these results are doubtful; see the notes after them.", "values": {"band_gap_by_G₀W₀_from_r²SCAN_in_eV": 2.93, "least_direct_gap_by_G₀W₀_from_r²SCAN_in_eV": 2.93, "excess_of_the_least_direct_gap_over_the_band_gap_by_G₀W₀_from_r²SCAN_in_eV": 0}, "structure": {"cell": {"a": 5.569, "c": 10.929}, "sites": [["Zn", "2a", 0, 0, 0], ["Ga", "2b", 0, 0, 0.5], ["Ga", "2c", 0, 0.5, 0.25], ["Se", "8g", 0.2362, 0.257, 0.6322]], "relaxed_in": "r²SCAN", "starting_structure": "a calculated one from the Materials Project"}, "notes_on_the_results": {"notes": ["Band gap by G₀W₀: 2.93 eV with VASP's runs in place of those of our DFT code, against 2.90 from our DFT code alone.", "G₀W₀ was repeated only on a coarser k-mesh and with the smaller bases, with no estimate of the repeat's own error. The corrections for finer meshes and for the largest basis are our DFT code's in both results, and are unchecked."]}, "run_times": {"this_calculation": ["VASP, G₀W₀@r²SCAN quasiparticle energies with their ground state, 3 runs (7 atoms, 4 k-points): from 3.6 min (464 bands, 100 eV screening cutoff) to 4.5 min (896 bands, 165 eV screening cutoff) on 16 vCPUs, summing to 12 min."]}}